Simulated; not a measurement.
{"property": "migration barrier of a dopant or an impurity", "host": "HfO2", "host_structure": "polar orthorhombic", "guest": "Ti", "defect": "interstitial Ti", "charge": 4, "unpaired_electrons": 0, "choice_of_charge": "A rough first look in r²SCAN tried the charges +4, +3 and +2. This one was taken as the lowest of those over part of the gap. It needn't be the stable one at a given Fermi level.", "definition": "The highest point of the lowest path that was found on which the guest can travel without end in at least one direction, counted from the defect's lowest form (a form is a relaxed local minimum), at a fixed charge and spin. As for diffusion in equilibrium, the path needn't pass through that form, though a guest that starts there has to get out of it first. The guest may take a host atom's site while that atom stays beside it (within 3.3 Å for the lowest form, unless the path has a lower one, and about 4.7 Å on the way, or 0.3 Å more in the larger cell). It leaves out the energy to form the defect, and any trapping at others.", "method": "Plane-wave PAW DFT in our DFT code, on the host's r²SCAN lattice, with the supercell fixed and all atoms free. Forms were relaxed from many starts and joined by climbing-image elastic bands, in r²SCAN at 420 eV, in 96 sites with one mean-value k-point. The search then went on from its low forms and hops in 288 sites with the Γ point. In all it took 124 relaxations and 79 bands in r²SCAN. r²SCAN's barrier is from single points on the deciding structures, at 520 eV with one mean-value k-point. HSE06's adds to each of those the change from r²SCAN to HSE06 in the 96-site cell, where both relaxed the forms and the bands. HSE06 had no search of its own. The barrier has no spin polarisation. Single points at 420 eV, with the searches' k-points, then tested the lowest form and the highest saddle against r²SCAN's triplet and, if that lay under 2.5 eV above, against a start with opposite spins. Warnings about magnetism can come from those. A charged cell has a uniform background, and no correction, which would nearly cancel in a barrier. There is no zero-point, thermal, spin–orbit or added dispersion term.", "known_errors": "Against measured barriers of interstitials, r²SCAN missed 13 in covalent semiconductors, mostly silicon, by 0.11 eV on average (at worst 0.75 too low); 5 of H, Li and He in TiO₂, SnO₂ and In₂O₃ by 0.42 eV on average (at worst 1.15 too low); and 10 loosely measured ones, most in nitrides, by 0.43 eV on average (at worst 1.15 too low). HSE06 did about as well. None was of a halogen or in HfO₂, ZrO₂ or Al₂O₃, and a measured barrier can include trapping or be along a harder direction. The search can miss a lower form or path. A second one, with other random starts and twice the effort, moved 3 of 97 barriers by over 0.1 eV. VASP, on the same structures, came within 0.02 eV of 18 r²SCAN barriers of closed-shell defects in hosts with a gap, on average, and 0.11 at worst.", "migration_barrier_eV": {"r2SCAN": 2.52, "HSE06": 2.73}, "r2SCAN_barrier_is_for_travel": "along [0 0 1]", "directions": {"about": "These are r²SCAN's as relaxed, and those by extent count from form A. Directions and planes are in the conventional cell, and stand for their equivalents, which together may span more dimensions than one path does. All but the lowest had a lighter search, and so are upper bounds.", "r2SCAN_barriers_by_extent_of_travel_eV": {"along [0 0 1]": 2.52, "within the (0 1 0) plane": 3.26, "in all three dimensions": 3.67}}, "path": {"about": "Structures and energies here are r²SCAN's as relaxed, before the final single points, and energies count from form A. A letter stands for all of a form's copies by symmetry, and a hop may be taken either way. Up to five of the lowest forms are listed, with those on the path. Other atoms than those named may lie well off their sites.", "forms": {"A": {"r2SCAN_energy_eV": 0.0, "is": "Ti between the sites. Nearest to the guest are 6 O at 1.86 to 1.97 Å."}, "B": {"r2SCAN_energy_eV": 1.11, "is": "Ti 0.8 Å from a site of Hf, with a displaced Hf atom 2.7 Å from it. Nearest to the guest are 4 O at 1.80 to 1.94 Å and 2 O at 2.16 Å."}, "C": {"r2SCAN_energy_eV": 1.5, "is": "Ti between the sites. Nearest to the guest are 6 O at 1.83 to 2.13 Å."}, "D": {"r2SCAN_energy_eV": 1.66, "is": "Ti 0.6 Å from a site of Hf, with a displaced Hf atom 2.8 Å from it. Nearest to the guest are 5 O at 1.77 to 2.06 Å."}, "E": {"r2SCAN_energy_eV": 1.77, "is": "Ti 0.5 Å from a site of Hf, with a displaced Hf atom 2.8 Å from it. Nearest to the guest are 3 O at 1.79 to 1.87 Å and 1 O at 2.13 Å."}}, "hops": [{"hop": 1, "between": ["A", "A"], "largest_moves": "Ti by 2.9 Å", "r2SCAN_energies_along_it_eV": [0.0, 0.4, 1.03, 1.94, 2.37, 2.52, 2.22, 1.88, 0.46, 0.0], "is_the_highest": true}], "a_sequence_of_hops_that_repeats": [1], "at_the_highest_saddle": "Nearest to the guest are 4 O at 1.75 to 1.81 Å."}, "r2SCAN_as_relaxed_by_sites_in_the_supercell_eV": {"96": 2.33, "288": 2.52, "96, for the larger cell's form and saddle": 2.61}, "structures": {"about": "The cells are the host's r²SCAN ones. The atoms are those within 4.5 Å of the guest, in Å from it, as r²SCAN relaxed them. The saddle needn't lie beside the lowest form.", "space_group": "Pca2_1 (29)", "conventional_cell_ang": [[5.246, 0.0, 0.0], [0.0, 5.03, 0.0], [0.0, 0.0, 5.059]], "supercell_ang": [[10.493, 0.0, 10.118], [10.493, 0.0, -10.118], [0.0, 15.091, -10.118]], "lowest_form": ["Ti 0.00 0.00 0.00", "O 1.32 0.91 -0.95", "O -0.41 -1.20 -1.43", "O -1.15 -1.20 0.95", "O -0.07 1.33 1.41", "O 1.33 -1.11 0.88", "O -1.29 1.27 -0.80", "Hf -2.71 -0.18 -0.10", "Hf 0.50 2.75 -0.22", "Hf 0.46 -2.81 -0.12", "Hf 0.80 0.00 2.76", "O 2.12 -1.48 -1.46", "Hf 0.85 -0.24 -2.88", "Hf 3.14 -0.19 -0.14", "O 2.53 0.83 1.73", "O -2.86 0.86 1.66", "O -0.11 1.47 -3.40", "O -0.59 -1.26 3.57", "O -1.30 -3.54 -0.90", "O -0.16 -3.52 1.66", "Hf -1.90 2.51 2.35", "O -3.29 -1.60 -1.44", "Hf -1.94 -2.57 2.38", "O -0.80 3.80 1.07", "O 1.82 3.50 1.10", "O -3.66 -1.52 1.14", "Hf -1.88 2.47 -2.76", "O -0.66 3.83 -1.48", "Hf -1.83 -2.58 -2.72", "O -0.77 -1.19 -3.96", "O 3.91 1.50 -0.90", "O 2.02 3.49 -1.45", "O -1.11 1.33 3.94", "O -4.10 0.88 -1.00", "O 2.07 -1.48 3.53", "O 2.54 0.79 -3.46", "O -2.73 0.76 -3.41"], "highest_saddle": ["Ti 0.00 0.00 0.00", "O 1.25 1.02 0.68", "O -1.54 0.40 0.74", "O -0.19 0.75 -1.64", "O 0.17 -1.77 -0.35", "Hf -1.35 -1.11 -1.89", "O 0.57 -1.60 2.19", "Hf -0.79 2.31 1.32", "Hf 2.32 -0.79 1.37", "Hf 1.71 2.04 -1.46", "O -2.34 -1.98 -0.31", "O 2.38 0.24 -2.07", "O -0.20 1.07 2.99", "O 0.39 3.29 -0.14", "O 0.44 -1.76 -2.82", "Hf -0.73 -3.16 1.13", "O -2.84 0.18 -2.17", "O 2.96 -2.12 -0.12", "Hf -3.43 -0.76 1.13", "O -2.30 2.93 -0.10", "O -2.10 -2.07 2.29", "O 3.75 0.28 0.41", "Hf 1.58 -3.13 -1.47", "Hf -1.08 -0.68 3.62", "O 2.53 0.26 3.09", "O -2.87 0.25 2.98", "O 1.04 -4.04 0.36", "O 0.50 3.17 -2.70", "O 3.00 2.93 -0.16", "O 0.51 3.44 2.43", "O -4.18 0.94 0.40", "Hf -3.69 1.94 -1.41", "O -2.08 2.85 -2.65", "O -2.31 -2.40 -2.93", "Hf 1.57 1.99 3.69", "O -2.17 3.03 2.48", "Hf 1.90 -0.75 -3.99"]}, "warnings_in_any_run_including_those_set_aside": {"cutoff_below_recommended": "The cutoff of 420 eV is below the recommended 500 eV.", "changed_orbitals": "An atom's p, d or f electrons moved to other orbitals or atoms between two SCF runs.", "neb_end_point": "The first end point is at least 0.384 eV higher than another geometry on the same side of the energy maximum, so the barrier from this end point is underestimated."}, "run_times": ["a first look at one charge, with several r²SCAN relaxations side by side, in our DFT code (97 atoms): 865 s on 16 vCPUs (AMD EPYC).", "a stretch of the search, which is many r²SCAN relaxations and elastic bands, in our DFT code, 6 runs (97 to 289 atoms): 2,321 to 6,462 s each on 16 vCPUs (AMD EPYC).", "r²SCAN single point, in our DFT code, 2 runs (97 atoms): 38 to 39 s each on 16 vCPUs (AMD EPYC).", "r²SCAN single point, at the higher cutoff and on the finer mesh, in our DFT code, 2 runs (289 atoms): 178 to 268 s each on 16 vCPUs (AMD EPYC).", "relaxations in r²SCAN and then in HSE06, in our DFT code (97 atoms): 151 s on 16 vCPUs (AMD EPYC).", "elastic bands in r²SCAN and then in HSE06, with their ends' relaxations, in our DFT code (97 atoms): 1,018 s on 16 vCPUs (AMD EPYC).", "HSE06 single point, in our DFT code (97 atoms): 83 s on 16 vCPUs (AMD EPYC).", "r²SCAN single points that test a closed shell against spin-polarised states, in our DFT code, 3 runs (97 to 289 atoms): 90 to 532 s each on 16 vCPUs (AMD EPYC)."]}